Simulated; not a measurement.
{"material": "amorphous Fe₈₄P₁₆", "nominal_atomic_percent": {"Fe": 84.0, "P": 16.0}, "how_its_cells_were_made": "The learned potential PET-OMat-S 1.0 cooled 4 melts of about 100 atoms (starting temperature 1500 to 1700 K) at 17 to 19 K/ps, with its pressure corrected to DFT's, to 45% of their starting temperature, and then to 300 K in a few ps. VASP, in r²SCAN at one k-point, with collinear spin from a ferromagnetic start, then relaxed each glass's atoms and volume at 0 K. So fast a quench leaves more disorder than a real glass has, and the composition may really crystallise or unmix.", "cell": "Number 3 of 4. One cell's values scatter about the glass's.", "atoms_in_the_cell": {"Fe": 84, "P": 16}, "structure": {"method": "A learned potential's quench, relaxed in r²SCAN by VASP.", "cubic_cell_side_angstrom": 10.618, "positions_angstrom": {"Fe": [[2.36, 2.34, 6.1], [5.17, 1.51, 1.74], [6.2, 9.18, 2.65], [6.94, 3.39, 1.44], [7.16, 7.76, 4.38], [3.54, 3.3, 8.04], [3.12, 10.3, 0.19], [2.53, 3.83, 3.79], [2.73, 6.68, 10.51], [9.24, 7.45, 10.28], [7.74, 4.31, 7.63], [2.41, 6.08, 5.03], [0.27, 5.17, 0.59], [9.5, 6.08, 7.13], [8.42, 4.13, 5.12], [0.87, 2.5, 8.44], [2.87, 2.11, 10.09], [4.75, 0.82, 9.33], [9.01, 10.52, 6.55], [5.02, 6.83, 9.37], [4.17, 2.12, 4.2], [8.97, 4.08, 2.63], [0.95, 9.81, 6.44], [0.95, 9.1, 9.52], [1.25, 4.57, 6.96], [1.23, 9.96, 2.04], [2.76, 1.92, 1.92], [0.71, 0.75, 10.44], [7.17, 6.09, 6.02], [8.26, 5.24, 0.28], [10.27, 10.2, 4.28], [9.0, 6.2, 4.06], [0.68, 7.59, 1.09], [1.04, 7.41, 6.87], [6.13, 2.57, 8.07], [7.26, 8.85, 6.71], [3.44, 8.14, 3.77], [9.39, 8.18, 5.46], [5.42, 5.05, 7.64], [5.32, 9.08, 4.99], [3.12, 8.36, 6.18], [1.85, 4.54, 9.36], [7.38, 6.8, 1.98], [5.03, 3.07, 10.6], [7.05, 0.37, 8.01], [3.55, 0.14, 5.37], [7.06, 1.24, 10.35], [0.68, 6.62, 9.04], [3.21, 8.5, 8.71], [4.79, 6.18, 5.11], [3.58, 10.4, 2.82], [3.15, 6.15, 7.66], [6.08, 0.84, 5.87], [7.52, 0.76, 2.08], [0.77, 7.75, 3.66], [9.59, 8.45, 8.01], [4.81, 9.84, 7.39], [9.26, 2.57, 0.44], [4.89, 8.09, 0.92], [2.69, 4.28, 1.13], [3.13, 6.16, 2.46], [2.41, 0.4, 8.11], [8.95, 1.97, 8.52], [7.5, 6.78, 8.33], [9.92, 0.79, 2.05], [0.25, 3.77, 4.77], [7.98, 2.1, 6.21], [7.63, 9.23, 0.7], [6.86, 2.45, 3.79], [1.46, 1.38, 4.02], [8.86, 10.26, 9.51], [4.75, 3.83, 2.63], [7.81, 10.31, 4.43], [6.19, 9.07, 9.2], [0.83, 5.39, 2.95], [9.28, 1.85, 4.06], [5.27, 5.52, 0.95], [5.29, 7.52, 7.09], [9.83, 4.45, 9.13], [0.5, 2.97, 2.36], [0.11, 1.63, 6.23], [5.95, 3.77, 5.63], [6.7, 5.06, 3.55], [9.07, 8.68, 2.73]], "P": [[5.64, 0.45, 3.74], [10.01, 9.49, 0.69], [0.88, 3.02, 0.12], [0.22, 6.09, 5.22], [6.88, 7.15, 10.49], [7.46, 3.44, 9.74], [3.64, 4.32, 5.93], [9.58, 6.38, 1.92], [5.55, 10.24, 0.55], [5.34, 6.97, 3.03], [4.32, 1.44, 7.08], [2.73, 8.35, 1.54], [0.02, 0.28, 8.21], [9.8, 3.57, 6.96], [1.88, 9.66, 4.36], [4.04, 4.88, 9.65]]}}, "density": {"method": "The volume that VASP's r²SCAN gave after the learned potential's quench.", "known_error": "Against 31 measured amorphous metals it was 3% high on average, and its root-mean-square error in a change was 9%.", "g_per_cm3": 7.2}}